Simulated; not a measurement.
{"formula": "Sc2MgZn3", "space_group": "P-3m1", "property": "plasma frequency and Fermi velocity", "method": {"name": "r²SCAN", "program": "The DFT code and BoltzTraP2 26.3.1", "known_error": "In our tests on 28 metals, its plasma frequencies missed the measured ones by 13% in the median and were mostly too high, most of all in the magnets Fe and FeSn, at 1.7 and 2.6 times the measured."}, "notes": ["BoltzTraP2 interpolated the bands from 846 irreducible k-points. The sums over the Fermi surface are at 300 K, without spin–orbit coupling. The plasma frequency is Drude's, unscreened. All electrons are taken to have one mean free path λ, which isn't calculated. Correlations that make electrons heavier are left out."], "values": {"plasma_frequency_eV": 3.48, "rms_fermi_velocity_1e5_m_per_s": 3.89, "resistivity_times_mean_free_path_1e-16_ohm_m2": 17.3, "lowest_plasma_frequency_eV": 3.46, "highest_plasma_frequency_eV": 3.52, "resistivity_times_mean_free_path_along_best_axis_1e-16_ohm_m2": 17.0, "resistivity_times_mean_free_path_along_worst_axis_1e-16_ohm_m2": 17.4}, "structure": {"cell": {"a": 4.651, "c": 11.435}, "sites": [["Sc", "1a", 0, 0, 0], ["Sc", "1b", 0, 0, 0.5], ["Sc", "2d", "1/3", "2/3", 0.1717], ["Mg", "2d", "1/3", "2/3", 0.666], ["Zn", "2c", 0, 0, 0.2501], ["Zn", "2d", "1/3", "2/3", 0.4187], ["Zn", "2d", "1/3", "2/3", 0.9176]], "relaxed_in": "r²SCAN", "starting_structure": "a calculated one from the Alexandria database"}, "ground_state": {"method": "r²SCAN", "program": "dft", "energy_above_hull_meV_per_atom": 6, "magnetic_order": "none"}, "notes_on_the_results": {"notes": ["The plasma frequency is 3.46 eV in the ab plane and 3.52 along c, with a root mean square of 3.48. On their own k-mesh, these sums have 0.55 states per eV and atom at the Fermi level.", "The resistivity times λ is 17.4 × 10⁻¹⁶ Ω m² in the ab plane and 17.0 along c, with a harmonic mean of 17.3."]}, "run_times": {"this_property": ["r²SCAN single point with band energies (12 atoms, 243 k-points, bands at 50 k-points): 19 s on 4 vCPUs (AMD EPYC).", "r²SCAN single point with band energies, 6 runs (12 atoms, 243 k-points): from 9 s (bands at 119 k-points) to 25 s (bands at 846 k-points) on 16 vCPUs (AMD EPYC), summing to 94 s.", "BoltzTraP2, band interpolation and Boltzmann transport, 4 runs (12 atoms, 5 bands): from 2 s (50 irreducible k-points) to 6 s (846 irreducible k-points) on 4 vCPUs (AMD EPYC), summing to 15 s.", "Together these used 27 vCPU-minutes."]}}